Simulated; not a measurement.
{"formula": "Ir", "space_group": "P6_3/mmc", "property": "electric field gradients and quadrupole couplings", "method": {"name": "r²SCAN", "program": "dft", "known_error": "These runs use's own PAW data, which differ from the ground state's."}, "notes": ["The gradients are for atoms at rest. Vzz is the tensor's principal value of largest size. A coupling is the size of eQVzz/h, for the isotope's tabulated quadrupole moment Q (Stone, IAEA, INDC(NDS)-0833, 2021). A site's number counts its element's sites in the structure's order.", "Spin–orbit coupling is left out, which can move the gradients at and beside Ir. In our tests it moved some heavy elements' by next to nothing, and Bi's in Bi₂Se₃ by over half."], "caution": "The crystal's structure or ground state is in some doubt; see the notes after the results.", "values": {"sites": {"Ir1": {"Vzz_1e21_V_per_m2": 3.1, "asymmetry": 0.0, "Vzz_axis": "along c", "isotope": "191Ir", "quadrupole_coupling_size_MHz": 61.2, "highest_NQR_line_MHz": 30.6}, "Ir2": {"Vzz_1e21_V_per_m2": -2.09, "asymmetry": 0.0, "Vzz_axis": "along c", "isotope": "191Ir", "quadrupole_coupling_size_MHz": 41.3, "highest_NQR_line_MHz": 20.7}}}, "structure": {"cell": {"a": 2.721, "c": 8.878}, "sites": [["Ir", "2a", 0, 0, 0], ["Ir", "2c", "1/3", "2/3", 0.25]], "relaxed_in": "r²SCAN", "starting_structure": "a calculated one from the Open Quantum Materials Database"}, "ground_state": {"method": "r²SCAN", "program": "dft", "energy_above_hull_meV_per_atom": 40, "magnetic_order": "none"}, "notes_on_the_results": {"notes": ["By Löwdin's projections in the DFT code, Ir1's d orbitals hold 7.86 electrons, and dxy + dx²−y² − (dxz + dyz)/2 − dz² is +0.02, with z along the axis of Vzz; Ir2's d orbitals hold 7.86 electrons, and dxy + dx²−y² − (dxz + dyz)/2 − dz² is 0.00, with z along the axis of Vzz. These counts move charge from anions to cations, so they compare only between sites with like neighbours, and to about 0.03 electron. A positive imbalance makes Vzz more positive, but uneven p orbitals, which aren't counted, often outweigh it.", "The gradient at Ir1 and Ir2 is less sure than the known error says.", "The remaining notes are on the crystal's structure and ground state.", "Another structure of this formula, a measured one (COD 9008470) in space group Fm-3m, lies 40 meV per atom below the crystal."]}, "run_times": {"this_property": ["r²SCAN single point with electric field gradients (4 atoms, 21,853 k-points): 96 s on 4 vCPUs (Intel Xeon).", "r²SCAN single point with electric field gradients on a coarser k-mesh as a check (4 atoms, 9,000 k-points): 39 s on 4 vCPUs (Intel Xeon).", "r²SCAN single point (4 atoms, 4,608 k-points): 19 s on 4 vCPUs (AMD EPYC).", "Together these used 10 vCPU-minutes."]}}